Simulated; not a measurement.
{"formula": "Ca2ScOsO6", "space_group": "P2_1/c", "property": "electric field gradients and quadrupole couplings", "method": {"name": "r²SCAN", "program": "dft", "known_error": "These runs use the DFT code's usual PAW data, as the ground state did."}, "notes": ["The gradients are for atoms at rest. Vzz is the tensor's principal value of largest size. A coupling is the size of eQVzz/h, for the isotope's tabulated quadrupole moment Q (Stone, IAEA, INDC(NDS)-0833, 2021). A site's number counts its element's sites in the structure's order.", "Spin–orbit coupling is left out, which can move the gradients at and beside Os. In our tests it moved some heavy elements' by next to nothing, and Bi's in Bi₂Se₃ by over half.", "We haven't compared a gradient at Os with measurement, so the known error doesn't cover it.", "The gradients are those of the magnetic state, whose order, uneven filling of the orbitals or slight distortion can give a site a gradient or an asymmetry that the structure's symmetry forbids. Where it makes a site's atoms differ, the largest is given. An NQR line leaves out the hyperfine field of that order, which would split it.", "The gradient at Os depends on how its open d shell is filled, which spin–orbit coupling, left out here, can change. In our tests on four salts of Fe with nearly degenerate d orbitals, the splittings were mostly 1.6 to 3 times too large.", "The remaining notes are on the crystal's structure and ground state.", "With spin–orbit coupling a gap in r²SCAN is usually too narrow, so it needn't be nearer the real one than the gap without.", "The magnetic orders were compared without spin–orbit coupling, which is strong on Os, and can change which is lowest.", "r²SCAN can choose the wrong magnetic order, or give one to a crystal that really has none."], "caution": "The crystal's structure or ground state is in some doubt; see the notes after the results.", "values": {"sites": {"Ca": {"Vzz_1e21_V_per_m2": -2.26, "asymmetry": 0.05, "isotope": "43Ca", "quadrupole_coupling_size_MHz": 2.23, "highest_NQR_line_MHz": 0.477}, "Sc": {"Vzz_1e21_V_per_m2": -0.71, "asymmetry": 0.35, "isotope": "45Sc", "quadrupole_coupling_size_MHz": 3.78, "highest_NQR_line_MHz": 0.8}, "Os": {"Vzz_1e21_V_per_m2": -2.14, "asymmetry": 0.35, "Vzz_axis": "at 33° to its shortest bond (to O)", "isotope": "189Os", "quadrupole_coupling_size_MHz": 44.5, "highest_NQR_line_MHz": 22.7}, "O1": {"Vzz_1e21_V_per_m2": 5.85, "asymmetry": 0.12, "isotope": "17O", "quadrupole_coupling_size_MHz": 3.62, "highest_NQR_line_MHz": 1.08}, "O2": {"Vzz_1e21_V_per_m2": 5.68, "asymmetry": 0.33, "isotope": "17O", "quadrupole_coupling_size_MHz": 3.52, "highest_NQR_line_MHz": 1.03}, "O3": {"Vzz_1e21_V_per_m2": 5.85, "asymmetry": 0.36, "isotope": "17O", "quadrupole_coupling_size_MHz": 3.62, "highest_NQR_line_MHz": 1.06}}}, "structure": {"cell": {"a": 5.449, "b": 5.615, "c": 9.495, "beta": 124.85}, "sites": [["Ca", "4e", 0.2627, 0.0529, 0.7497], ["Sc", "2a", 0, 0, 0], ["Os", "2d", 0.5, 0, 0.5], ["O", "4e", 0.1652, 0.0299, 0.2581], ["O", "4e", 0.2573, 0.6963, 0.0476], ["O", "4e", 0.3579, 0.2118, 0.0501]], "relaxed_in": "r²SCAN", "starting_structure": "a calculated one from the Materials Project"}, "ground_state": {"method": "r²SCAN", "program": "dft", "energy_above_hull_meV_per_atom": 0, "magnetic_order": "antiferromagnetic"}, "notes_on_the_results": {"notes": ["By Löwdin's projections in the DFT code, Os's d orbitals hold 5.70 electrons, and dxy + dx²−y² − (dxz + dyz)/2 − dz² is −0.01, with z along the axis of Vzz. These counts move charge from anions to cations, so they compare only between sites with like neighbours, and to about 0.03 electron. A positive imbalance makes Vzz more positive, but uneven p orbitals, which aren't counted, often outweigh it.", "The remaining notes are on the crystal's structure and ground state.", "Without a U, the gap in r²SCAN of a compound with moments on an open d shell can be several times too narrow."]}, "run_times": {"this_property": ["r²SCAN single point with electric field gradients (20 atoms, 168 k-points, spin-polarised): 3.0 min on 4 vCPUs (Intel Xeon).", "r²SCAN single point (20 atoms, 168 k-points, spin-polarised): 57 s on 16 vCPUs (AMD EPYC).", "Together these used 27 vCPU-minutes."]}}